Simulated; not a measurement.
{"formula": "YPO4·2H2O", "space_group": "C2/c", "property": "Raman spectrum", "method": {"name": "harmonic modes at Γ, from force constants by displacements in r²SCAN+rVV10, and Born charges and Raman tensors by perturbation theory in r²SCAN, with Placzek's formula for a powder's areas at 532 nm and 300 K, off resonance", "program": "The DFT code, with our own scripts for the modes, their symmetries and their areas", "known_error": "In our tests on 40 insulators, half of 110 measured Raman lines were met within 1.4%, and nine in ten within 7%; the line of largest area was the one that is measured strongest in 8 of 10 crystals (whose spectra we took from memory), and no efficiency was set against a measured one."}, "notes": ["Strongest means of largest area. Widths aren't calculated, and a narrow line may stand taller.", "Only a few kinds of bond are examined in naming a mode's motion, so it may also stretch others.", "The remaining notes are on the crystal's structure and ground state.", "The gap in r²SCAN+rVV10 is typically 20 to 30% too narrow, by our tests."], "structure": {"cell": {"a": 6.136, "b": 14.89, "c": 5.551, "beta": 116.04}, "sites": [["Y", "4e", 0, 0.1697, 0.25], ["H", "8f", 0.2478, 0.0847, 0.7638], ["H", "8f", 0.2484, 0.0013, 0.5868], ["P", "4e", 0, 0.6696, 0.25], ["O", "8f", 0.0871, 0.2719, 0.5806], ["O", "8f", 0.2213, 0.0666, 0.5821], ["O", "8f", 0.2243, 0.3873, 0.922]], "relaxed_in": "r²SCAN+rVV10", "starting_structure": "a calculated one from the Materials Project"}, "values": {"lines_allowed_by_symmetry": 36, "strongest_line_cm-1": 3342, "strongest_line_percent_of_area": 34, "strongest_line_efficiency_1e-9_per_cm_per_sr": 110, "total_efficiency_1e-9_per_cm_per_sr": 320, "lines": [{"frequency_cm-1": 108, "symmetry": "Bg", "area_percent_of_strongest": "<1", "kinetic_energy_and_motion": "O 46%, Y 43%"}, {"frequency_cm-1": 143, "symmetry": "Bg", "area_percent_of_strongest": 2, "kinetic_energy_and_motion": "Y 55%, O 38%"}, {"frequency_cm-1": 145, "symmetry": "Ag", "area_percent_of_strongest": 5, "kinetic_energy_and_motion": "O 90%"}, {"frequency_cm-1": 154, "symmetry": "Ag", "area_percent_of_strongest": 3, "kinetic_energy_and_motion": "Y 65%, O 22%"}, {"frequency_cm-1": 161, "symmetry": "Bg", "area_percent_of_strongest": "<1", "kinetic_energy_and_motion": "O 94%; shifts H₂O groups"}, {"frequency_cm-1": 175, "symmetry": "Bg", "area_percent_of_strongest": 2, "kinetic_energy_and_motion": "O 81%"}, {"frequency_cm-1": 180, "symmetry": "Bg", "area_percent_of_strongest": 2, "kinetic_energy_and_motion": "O 63%, Y 33%"}, {"frequency_cm-1": 195, "symmetry": "Ag", "area_percent_of_strongest": 4, "kinetic_energy_and_motion": "O 85%; shifts H₂O groups"}, {"frequency_cm-1": 196, "symmetry": "Bg", "area_percent_of_strongest": 3, "kinetic_energy_and_motion": "O 56%, Y 38%"}, {"frequency_cm-1": 218, "symmetry": "Ag", "area_percent_of_strongest": 10, "kinetic_energy_and_motion": "O 81%; shifts H₂O groups"}, {"frequency_cm-1": 258, "symmetry": "Ag", "area_percent_of_strongest": 7, "kinetic_energy_and_motion": "O 77%; stretches Y–O"}, {"frequency_cm-1": 272, "symmetry": "Bg", "area_percent_of_strongest": "<1", "kinetic_energy_and_motion": "O 68%, P 22%; shifts PO₄ groups"}, {"frequency_cm-1": 283, "symmetry": "Bg", "area_percent_of_strongest": 6, "kinetic_energy_and_motion": "O 85%"}, {"frequency_cm-1": 362, "symmetry": "Ag", "area_percent_of_strongest": 8, "kinetic_energy_and_motion": "O 98%; bends PO₄ groups"}, {"frequency_cm-1": 391, "symmetry": "Bg", "area_percent_of_strongest": "<1", "kinetic_energy_and_motion": "O 78%; shifts H₂O groups"}, {"frequency_cm-1": 393, "symmetry": "Ag", "area_percent_of_strongest": 7, "kinetic_energy_and_motion": "O 86%; shifts H₂O groups"}, {"frequency_cm-1": 490, "symmetry": "Ag", "area_percent_of_strongest": 11, "kinetic_energy_and_motion": "O 95%; bends PO₄ groups"}, {"frequency_cm-1": 540, "symmetry": "Bg", "area_percent_of_strongest": 1, "kinetic_energy_and_motion": "O 63%, P 21%, H 15%; bends PO₄ groups"}, {"frequency_cm-1": 558, "symmetry": "Ag", "area_percent_of_strongest": 2, "kinetic_energy_and_motion": "O 75%, P 20%; bends PO₄ groups"}, {"frequency_cm-1": 633, "symmetry": "Bg", "area_percent_of_strongest": "<1", "kinetic_energy_and_motion": "O 62%, P 22%; bends PO₄ groups"}, {"frequency_cm-1": 656, "symmetry": "Bg", "area_percent_of_strongest": "<1", "kinetic_energy_and_motion": "H 75%, O 17%; turns H₂O groups"}, {"frequency_cm-1": 702, "symmetry": "Ag", "area_percent_of_strongest": 1, "kinetic_energy_and_motion": "H 97%; turns H₂O groups"}, {"frequency_cm-1": 704, "symmetry": "Bg", "area_percent_of_strongest": "<1", "kinetic_energy_and_motion": "H 89%; turns H₂O groups"}, {"frequency_cm-1": 742, "symmetry": "Bg", "area_percent_of_strongest": "<1", "kinetic_energy_and_motion": "H 95%; turns H₂O groups"}, {"frequency_cm-1": 796, "symmetry": "Ag", "area_percent_of_strongest": "<1", "kinetic_energy_and_motion": "H 93%; turns H₂O groups"}, {"frequency_cm-1": 847, "symmetry": "Ag", "area_percent_of_strongest": 2, "kinetic_energy_and_motion": "H 92%; turns H₂O groups"}, {"frequency_cm-1": 980, "symmetry": "Ag", "area_percent_of_strongest": 33, "kinetic_energy_and_motion": "O 96%; stretches P–O symmetrically"}, {"frequency_cm-1": 1026, "symmetry": "Bg", "area_percent_of_strongest": "<1", "kinetic_energy_and_motion": "O 58%, P 41%; stretches P–O antisymmetrically"}, {"frequency_cm-1": 1065, "symmetry": "Ag", "area_percent_of_strongest": 1, "kinetic_energy_and_motion": "O 61%, P 37%; stretches P–O antisymmetrically"}, {"frequency_cm-1": 1074, "symmetry": "Bg", "area_percent_of_strongest": 16, "kinetic_energy_and_motion": "O 59%, P 40%; stretches P–O antisymmetrically"}, {"frequency_cm-1": 1636, "symmetry": "Ag", "area_percent_of_strongest": "<1", "kinetic_energy_and_motion": "H 93%; bends H₂O groups"}, {"frequency_cm-1": 1721, "symmetry": "Bg", "area_percent_of_strongest": "<1", "kinetic_energy_and_motion": "H 95%; bends H₂O groups"}, {"frequency_cm-1": 3273, "symmetry": "Ag", "area_percent_of_strongest": 52, "kinetic_energy_and_motion": "H 92%; stretches O–H antisymmetrically"}, {"frequency_cm-1": 3276, "symmetry": "Bg", "area_percent_of_strongest": 5, "kinetic_energy_and_motion": "H 96%; stretches O–H symmetrically"}, {"frequency_cm-1": 3342, "symmetry": "Ag", "area_percent_of_strongest": 100, "kinetic_energy_and_motion": "H 96%; stretches O–H symmetrically"}, {"frequency_cm-1": 3349, "symmetry": "Bg", "area_percent_of_strongest": 8, "kinetic_energy_and_motion": "H 92%; stretches O–H antisymmetrically"}], "optical_modes_by_where_symmetry_allows_them": {"Raman": "17Ag + 19Bg", "infrared": "16Au + 17Bu"}, "mean_electronic_permittivity": 2.75}, "ground_state": {"method": "r²SCAN+rVV10", "program": "dft", "energy_above_hull_meV_per_atom": 10, "magnetic_order": "none"}, "notes_on_the_results": {"notes": ["In the vibration at 3342 cm⁻¹, with the largest move of an atom taken as 0.1 Å, the first-order changes of length include +0.08 to +0.10 Å for O–H (0.98 to 0.99 Å long).", "For the three strongest lines, the sites with at least 15% of the kinetic energy are: H2 (62%) and H1 (34%) in the Ag line at 3342 cm⁻¹; H1 (59%) and H2 (32%) in the Ag line at 3273 cm⁻¹; O3 (59%) and O1 (37%) in the Ag line at 980 cm⁻¹. An element's sites are numbered in the structure's order.", "A separate calculation of its harmonic spectrum, by frozen waves, found no imaginary mode at its own wavevectors."]}, "run_times": {"this_property": ["r²SCAN+rVV10 finite-difference Γ-point phonons with their ground state (24 atoms, 48 k-points): 3.1 min on 16 vCPUs (Intel Xeon).", "r²SCAN DFPT permittivity and Born charges with their ground state (24 atoms, 48 k-points, further k-points of its own for the field's response): 12 s on 16 vCPUs (AMD EPYC).", "r²SCAN DFPT Raman tensors and χ⁽²⁾ with their ground state (24 atoms, 3×3×3 k-mesh, 4×4×4 k-mesh for the density and further k-points of its own for the field's response): 34 s on 16 vCPUs (Intel Xeon).", "Together these used 62 vCPU-minutes."]}}